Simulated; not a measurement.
{"formula": "Y3Ru3Ga", "space_group": "Cmcm", "property": "relaxed structure and formation energy", "method": {"name": "r²SCAN", "program": "dft", "known_error": "On alloys and other crystals with few anions or none in our tests, it missed measured formation enthalpies by 0.05 eV per atom and volumes by 1.5% on average. Its competing phases and elements may have used any of our builds. Put on one zero, their energies agreed within 0.13 meV per atom in nine of ten, but about one magnetic run in fifty ended in another state."}, "notes": ["The hull is built from a list of measured and predicted phases of these elements, in the same method. Most of those were relaxed by a learned potential and then loosely by DFT, which in a few left the potential's cell as it was.", "In our tests the cohesive energies of 22 transition metals missed by 0.4 eV per atom on average, and a compound carries its elements' errors in proportion.", "The states at the Fermi level are averaged over about 0.1 eV.", "A label such as Y1 counts that element's sites, in the structure's order.", "The formation energy is relative to hcp Y (ferromagnetic in r²SCAN, unlike the real metal; the moments lower that metal by about 40 meV per Y atom), hcp Ru and α-Ga.", "Our list of phases has no other structure of this formula, so none was compared."], "structure": {"cell": {"a": 4.216, "b": 10.301, "c": 13.307}, "sites": [["Y", "4c", 0, 0.0077, 0.25], ["Y", "8f", 0, 0.2973, 0.1046], ["Ru", "4c", 0, 0.7102, 0.25], ["Ru", "8f", 0, 0.4152, 0.594], ["Ga", "4a", 0, 0, 0]], "relaxed_in": "r²SCAN", "before_relaxation": {"source": "a calculated one from the Alexandria database", "space_group": "Cmcm", "cell": {"a": 4.207, "b": 10.386, "c": 13.42}, "sites": [["Y", "4c", 0, 0.0091, 0.25], ["Y", "8f", 0, 0.2977, 0.105], ["Ru", "4c", 0, 0.7155, 0.25], ["Ru", "8f", 0, 0.4143, 0.5938], ["Ga", "4a", 0, 0, 0]]}}, "values": {"formation_energy_eV_per_atom": -0.448, "energy_above_hull_meV_per_atom": 15, "cohesive_energy_eV_per_atom": 5.32, "band_gap_eV": 0.0, "states_at_fermi_level_per_eV_per_atom": 0.61, "unenhanced_sommerfeld_coefficient_mJ_per_K2_per_mol_of_atoms": 1.44, "density_g_per_cm3": 7.35, "volume_Å3_per_atom": 20.64, "magnetic_order": "none", "dimensions_of_bonding": 3, "is_polar": false, "nearest_neighbours_Å": {"Ru–Ru": 2.45, "Ru–Ga": 2.6, "Y–Ru": 2.91}, "neighbours": {"Y1": "7 Ru (2 at 2.97 and 5 at 3.06 Å), 2 Ga at 3.33 Å and 6 Y (2 at 3.56 and 4 at 3.59 Å)", "Y2": "6 Ru at 2.91 to 3.04 Å, 3 Ga (2 at 3.28 and 1 at 3.36 Å) and 5 Y (1 at 3.56, 2 at 3.59 and 2 at 3.63 Å)", "Ru1": "2 Ru at 2.45 Å (116° apart) and 7 Y (2 at 2.97, 4 at 3.00 and 1 at 3.06 Å)", "Ru2": "2 Ru at 2.45 and 3.05 Å, 2 Ga at 2.60 Å and 6 Y at 2.91 to 3.06 Å", "Ga": "4 Ru at 2.60 Å and 8 Y (4 at 3.28, 2 at 3.33 and 2 at 3.36 Å) [distorted icosahedron]"}, "lowest_mixture_of_other_formulas": [{"formula": "Y5Ru3Ga2", "space_group": "I2_13", "share_of_atoms": 0.476, "formation_energy_eV_per_atom": -0.531, "structure_is_by_analogy": true}, {"formula": "YRu2", "space_group": "P6_3/mmc", "share_of_atoms": 0.357, "formation_energy_eV_per_atom": -0.314, "structure_is_from": "the Materials Project"}, {"formula": "Y3Ru2Ga2", "space_group": "Pbcm", "share_of_atoms": 0.167, "formation_energy_eV_per_atom": -0.591, "structure_is_from": "Alexandria"}], "energy_above_that_mixture_meV_per_atom": 15}, "notes_on_the_results": {"notes": ["DFT reaches this structure both by itself and after a learned potential has taken the relaxation's first steps. No distortion of lower symmetry was looked for, except any that an order of spins or orbitals brings, so the crystal may be unstable against one.", "No lower state came from starting with parallel or opposed spins. The first, coarse run had moments, which died in the relaxation."]}, "run_times": {"relaxation_and_ground_state": ["The learned potential PET-MAD, first guess at the structure, which DFT may not use (14 atoms): 12 s on 4 vCPUs (Intel Xeon).", "r²SCAN single point, 12 runs: from 24 s (14 atoms, 180 k-points, light settings) to 2.4 min (28 atoms, 90 k-points, spin-polarised, light settings) on 4 vCPUs, summing to 11 min.", "r²SCAN relaxation, 3 runs (14 atoms): from 20 s (54 k-points, 4 steps) to 2.5 min (180 k-points, spin-polarised, 9 steps) on 4 vCPUs, summing to 5.3 min.", "r²SCAN single point with band energies (14 atoms, 160 k-points, bands at 147 k-points): 48 s on 4 vCPUs (AMD EPYC).", "Together these used 70 vCPU-minutes."]}}